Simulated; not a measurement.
{"formula": "MoN", "space_group": "P6_3mc", "property": "formation and cohesive energy", "units": {"formation energy": "eV per atom", "cohesive energy": "eV per atom"}, "notes": ["The measured volume is a single paper's, mostly at room temperature, and other papers' can differ from it by 1 or 2%.", "These energies are for 0 K, without zero-point motion, and without spin–orbit coupling unless their method names it.", "The starting structure is a measured one from the Crystallography Open Database, with 16 atoms in the primitive cell.", "Each ground state has the lowest of a few collinear magnetic orders, which needn't be the real crystal's.", "A method without structure_from relaxed the crystal itself. Its time sums all of its runs on this crystal, with any search of magnetic orders. A method with structure_from starts from that ground state, whose runs its time leaves out, and so does one with relaxed_again_from, which then relaxes the crystal by its own method. Runs on elements and free atoms, which many crystals share, are mostly left out too. Machines differ, so like runs' times can differ severalfold. K-points are counted before symmetry."], "calculated": {"the local density approximation": [{"method": "LDA", "program": "our DFT code", "notes": ["Its PAW files were made for PBE, and in tests two programs' LDA formation energies typically differed by 0.01 eV per atom, and by 0.02 in oxides."], "values": {"formation energy": -0.812}, "volume_above_measured_percent": -3.5, "magnetic_order": "none", "vCPU_hours": 0.21, "longest_run": "Our DFT code, LDA relaxation (16 atoms, 9×9×9 k-mesh, 6 steps): 26 s on 16 vCPUs (Intel Xeon)"}], "GGAs": [{"method": "AM05", "program": "VASP 6.6.1", "notes": ["H₂ and N₂ may have been run in smaller boxes in this functional, which moves their energies by about 4 and 3 meV per atom."], "values": {"formation energy": -0.524}, "volume_above_measured_percent": -2.4, "magnetic_order": "none"}, {"method": "BLYP", "program": "our DFT code", "values": {"formation energy": -0.295}, "volume_above_measured_percent": 5.6, "magnetic_order": "none", "vCPU_hours": 0.17, "longest_run": "Our DFT code, BLYP relaxation (16 atoms, 7×7×7 k-mesh, 10 steps): 26 s on 4 vCPUs (AMD EPYC)"}, {"method": "PBE", "program": "our DFT code", "values": {"formation energy": -0.399}, "volume_above_measured_percent": 1.1, "magnetic_order": "none", "vCPU_hours": 0.2, "longest_run": "Our DFT code, PBE relaxation (16 atoms, 7×7×7 k-mesh, 8 steps): 19 s on 4 vCPUs (AMD EPYC)"}, {"method": "PBEsol", "program": "our DFT code", "values": {"formation energy": -0.603}, "volume_above_measured_percent": -1.8, "magnetic_order": "none", "vCPU_hours": 0.24, "longest_run": "Our DFT code, PBEsol single point with band energies (16 atoms, 7×7×7 k-mesh, bands at 133 k-points): 23 s on 16 vCPUs (Intel Xeon)"}, {"method": "revPBE", "program": "our DFT code", "values": {"formation energy": -0.251}, "volume_above_measured_percent": 2.1, "magnetic_order": "none", "vCPU_hours": 0.15, "longest_run": "Our DFT code, revPBE relaxation (16 atoms, 7×7×7 k-mesh, 9 steps): 22 s on 4 vCPUs (AMD EPYC)"}, {"method": "RPBE", "program": "our DFT code", "values": {"formation energy": -0.226}, "volume_above_measured_percent": 2.6, "magnetic_order": "none", "vCPU_hours": 0.14, "longest_run": "Our DFT code, RPBE relaxation (16 atoms, 7×7×7 k-mesh, 9 steps): 21 s on 4 vCPUs (AMD EPYC)"}], "GGAs with dispersion forces": [{"method": "BEEF-vdW", "program": "VASP 6.6.1", "values": {"formation energy": -0.319}, "volume_above_measured_percent": 1.8, "magnetic_order": "none"}, {"method": "optB86b-vdW", "program": "VASP 6.6.1", "values": {"formation energy": -0.613}, "volume_above_measured_percent": 0.0, "magnetic_order": "none"}, {"method": "optB88-vdW", "program": "VASP 6.6.1", "values": {"formation energy": -0.591}, "volume_above_measured_percent": 1.6, "magnetic_order": "none"}, {"method": "PBE+D3", "program": "our DFT code", "values": {"formation energy": -0.513}, "volume_above_measured_percent": -1.2, "magnetic_order": "none", "vCPU_hours": 0.24, "longest_run": "Our DFT code, PBE+D3 single point (16 atoms, 252 k-points, spin-polarised, light settings): 32 s on 4 vCPUs (Intel Xeon)"}, {"method": "rev-vdW-DF2", "program": "VASP 6.6.1", "values": {"formation energy": -0.59}, "volume_above_measured_percent": 0.1, "magnetic_order": "none"}, {"method": "revPBE+D3", "program": "our DFT code", "values": {"formation energy": -0.487}, "volume_above_measured_percent": -2.4, "magnetic_order": "none", "vCPU_hours": 0.31, "longest_run": "Our DFT code, revPBE+D3 relaxation (16 atoms, 9×9×9 k-mesh, 6 steps): 32 s on 16 vCPUs (Intel Xeon)"}, {"method": "rVV10", "program": "VASP 6.6.1", "values": {"formation energy": -0.43}, "volume_above_measured_percent": 4.2, "magnetic_order": "none"}, {"method": "vdW-DF-cx", "program": "VASP 6.6.1", "values": {"formation energy": -0.632}, "volume_above_measured_percent": -1.1, "magnetic_order": "none"}, {"method": "vdW-DF2", "program": "VASP 6.6.1", "values": {"formation energy": -0.328}, "volume_above_measured_percent": 8.8, "magnetic_order": "none"}, {"method": "vdW-DF3-opt2", "program": "VASP 6.6.1", "values": {"formation energy": -0.628}, "volume_above_measured_percent": -0.2, "magnetic_order": "none"}], "meta-GGAs": [{"method": "LAK", "program": "VASP 6.6.1", "values": {"formation energy": -0.418}, "volume_above_measured_percent": 3.4, "magnetic_order": "none"}, {"method": "MS2", "program": "VASP 6.6.1", "values": {"formation energy": -0.462}, "volume_above_measured_percent": -0.7, "magnetic_order": "none"}, {"method": "OFR2", "program": "VASP 6.6.1", "notes": ["In our tests this functional took one or more elements, which it isn't run on, to energies that seem too low by over 0.1 eV per atom. A compound could do the same."], "values": {"formation energy": -0.589}, "volume_above_measured_percent": -0.5, "magnetic_order": "none"}, {"method": "revTPSS", "program": "VASP 6.6.1", "notes": ["In our tests this functional took one or more elements, which it isn't run on, to energies that seem too low by over 0.1 eV per atom. A compound could do the same."], "values": {"formation energy": -0.484}, "volume_above_measured_percent": -0.4, "magnetic_order": "none"}, {"method": "r²SCAN", "program": "our DFT code", "values": {"formation energy": -0.512, "cohesive energy": 5.72}, "volume_above_measured_percent": 0.3, "magnetic_order": "none", "vCPU_hours": 0.25, "longest_run": "Our DFT code, r²SCAN single point with band energies (16 atoms, 7×7×7 k-mesh, bands at 133 k-points): 87 s on 4 vCPUs (Intel Xeon)"}, {"method": "r²SCAN", "program": "VASP 6.6.1", "values": {"formation energy": -0.52, "cohesive energy": 5.71}, "volume_above_measured_percent": 0.3, "magnetic_order": "none"}, {"method": "r²SCAN+D3", "program": "our DFT code", "values": {"formation energy": -0.568}, "volume_above_measured_percent": -0.7, "magnetic_order": "none", "vCPU_hours": 0.43, "longest_run": "Our DFT code, r²SCAN+D3 relaxation (16 atoms, 9×9×9 k-mesh, 8 steps): 35 s on 16 vCPUs (Intel Xeon)"}, {"method": "r²SCAN+D4", "program": "our DFT code", "values": {"formation energy": -0.593}, "volume_above_measured_percent": -0.5, "magnetic_order": "none", "vCPU_hours": 0.33, "longest_run": "Our DFT code, r²SCAN+D4 single point (16 atoms, 252 k-points, spin-polarised, light settings): 63 s on 4 vCPUs (Intel Xeon)"}, {"method": "r²SCAN+rVV10", "program": "our DFT code", "values": {"formation energy": -0.588, "cohesive energy": 5.99}, "volume_above_measured_percent": -0.3, "magnetic_order": "none", "vCPU_hours": 0.32, "longest_run": "Our DFT code, r²SCAN+rVV10 single point (16 atoms, 252 k-points, spin-polarised, light settings): 42 s on 4 vCPUs (Intel Xeon)"}, {"method": "SCAN", "program": "VASP 6.6.1", "values": {"formation energy": -0.486}, "volume_above_measured_percent": -0.2, "magnetic_order": "none"}], "hybrid functionals": [{"method": "B3LYP", "program": "our DFT code", "values": {"formation energy": -0.318}, "volume_above_measured_percent": 2.2, "magnetic_order": "none", "vCPU_hours": 14, "longest_run": "Our DFT code, B3LYP single point (16 atoms, 5×5×5 k-mesh, spin-polarised): 20 min on 16 vCPUs (Intel Xeon)"}, {"method": "HSE06", "program": "our DFT code", "values": {"formation energy": -0.405}, "volume_above_measured_percent": -1.9, "magnetic_order": "none", "vCPU_hours": 11, "longest_run": "Our DFT code, r²SCAN+U single point (32 atoms, 144 k-points, spin-polarised, light settings): 13 min on 16 vCPUs (Intel Xeon)"}, {"method": "HSE06+D3", "program": "our DFT code", "values": {"formation energy": -0.5}, "volume_above_measured_percent": -4.4, "magnetic_order": "none", "vCPU_hours": 13, "longest_run": "Our DFT code, HSE06+D3 single point (16 atoms, 5×5×5 k-mesh, spin-polarised): 13 min on 16 vCPUs (Intel Xeon)"}, {"method": "HSEsol", "program": "our DFT code", "values": {"formation energy": -0.55}, "volume_above_measured_percent": -3.5, "magnetic_order": "none", "vCPU_hours": 11, "longest_run": "Our DFT code, r²SCAN+U single point (32 atoms, 144 k-points, spin-polarised, light settings): 13 min on 16 vCPUs (Intel Xeon)"}, {"method": "PBE0", "program": "our DFT code", "values": {"formation energy": -0.392}, "volume_above_measured_percent": -1.8, "magnetic_order": "none", "vCPU_hours": 33, "longest_run": "Our DFT code, PBE0 single point (16 atoms, 5×5×5 k-mesh, spin-polarised): 34 min on 16 vCPUs (Intel Xeon)"}, {"method": "r²SCAN0", "program": "our DFT code", "values": {"formation energy": -0.454}, "volume_above_measured_percent": -1.0, "magnetic_order": "ferrimagnetic", "vCPU_hours": 20, "longest_run": "Our DFT code, r²SCAN0 relaxation (16 atoms, 5×5×5 k-mesh, spin-polarised, 6 steps): 20 min on 16 vCPUs (AMD EPYC)"}, {"method": "r²SCANh", "program": "our DFT code", "values": {"formation energy": -0.484}, "volume_above_measured_percent": -0.6, "magnetic_order": "none", "vCPU_hours": 12, "longest_run": "Our DFT code, r²SCAN+U single point (32 atoms, 144 k-points, spin-polarised, light settings): 13 min on 16 vCPUs (Intel Xeon)"}]}, "without_a_value": [{"methods": ["PBE+U in our DFT code"], "why": "It ran, and gave no value of this that we count."}]}